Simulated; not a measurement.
{"film": "amorphous In–Ga–Zn oxide (In:Ga:Zn = 1:3:6)", "defect": "one H in an oxygen vacancy", "method": "Plane-wave PAW DFT in VASP 6.6.1, with the potentials In_d, Ga_d_GW, Zn, O and H, at 450 eV, in a periodic amorphous cell of about 72 metal atoms, made self-consistent at the one k-point (¼, ¼, ¼). Each run begins with a rough one in PBEsol, which in a charged cell gives a BRMIX warning, as it starts from neutral atoms. Every run is a single point at a structure that r²SCAN relaxed in our DFT code, in a cell that a learned potential had quenched. A defect's structure is a minimum from a search about one site. It needn't be the lowest there, nor its charge the stable one. The cell has one defect for about 100 O, and a uniform background cancels any charge. Its O are matched to the perfect film's by the least movement, which also names any vacant site, and a distance from the defect is from the nearest of that site and its H. r²SCAN and LAK are meta-GGAs, and HSE06 is a screened hybrid. A shift is a core electron's binding energy, as XPS sees it, less its element's mean in the perfect cell. An initial-state shift has no hole, and is that of the depth of r²SCAN's 1s level, for the metals too. A shift with the hole comes from the cost in total energy of taking an electron from one atom's O 1s, In 3d, Ga 2p or Zn 2p shell and out of the cell, while the valence electrons relax, without spin, and the atoms and the other core electrons are held. That cost less the 1s level's depth is set against its mean over eight O, or two atoms of that metal, drawn at random from the perfect cell, and the difference is added to the initial-state shift. A defect's cell is aligned with the perfect one on the levels of the half of the atoms that lie furthest from the defect. The atoms described are any hydroxyl's O, the nearest metal to any H on metal and, where electrons are trapped, the nearby metal or pair of metals whose spheres gain most s electrons in r²SCAN. Beside an H, those must also match the metals that hold the electrons in our DFT code. If that leaves no O or no metal, the most changed one is added, which is that within 4 Å whose 1s level the defect moves most, up or down. In, Ga and Zn count as bonded to O within 2.65, 2.35 and 2.5 Å, and to H within 2.45, 2.2 and 2.25, and H to O within 1.3.", "film's_making": "The film is modelled by 8 cubic, periodic and stoichiometric cells of 154 atoms, with no surface and no hydrogen of their own. A learned potential cooled each from a melt, at 10 K/ps from 1,900 to 700 K, at no pressure. r²SCAN relaxed the cells to zero pressure, though a cube keeps a shear stress of about 1 GPa, and aged them: it put a vacancy (neutral, and +2) or a proton at each O, or a hydride beside each metal atom, relaxed, undid that and relaxed again, and kept any form that was over 0.04 eV lower with no O–O or metal–metal bond. A wider search can still find lower ones. A sputtered or ALD film isn't made so, and its structure may differ.", "known_errors": "An initial-state shift can have the wrong sign beside a defect: in our first 450 or so defects, r²SCAN's hole added 0.4 to 1.0 eV at a hydroxyl, and took 0.3 to 1.0 eV from a metal with trapped electrons, 0.2 ± 0.1 from a hydride's metal and 0.1 ± 0.2 from an O beside a vacancy. Beside a charged defect that was alone, with no free carriers, the shifts would be roughly 0.2 eV higher for each positive charge and lower for each negative one, which can be 100% of them, and that isn't added. The few drawn atoms leave the zero of the shifts with a hole unsure by about 0.04 eV, or 8% of a shift of 0.5 eV. In five defects' cells, a cutoff of 600 eV or four k-points moved r²SCAN's shifts by at most 0.01 eV, or 2% of their mean size. Between gases, such shifts were within about 5% of those of PySCF with all electrons, though each metal had only two or three gases. No larger cell was tried, and no second code has repeated a film.", "lab_check": "Against hydroxyls' measured O 1s shifts in eight crystalline hydroxides and oxyhydroxides, r²SCAN's were 14% (0.16 eV) off on average, mostly too small, which passes our bar of 25%. LAK's and HSE06's were 12% off. In amorphous InGaZnO₄, ZnGa₂O₄ and ZnAl₂O₄, seven separations of O 1s from a metal's line, less the same in that metal's own oxide, were 92% (0.23 eV) off in r²SCAN, which misses that bar, though the sources themselves scatter by 0.1 to 0.3 eV. The shifts of metal–metal bonds in GaSe and InSe had the right sign and were 33% too small, but are too few for a test. No shift at a vacancy or a hydride was checked.", "series": "XPS shifts: single H atoms in oxygen vacancies in amorphous In–Ga–Zn oxide (In:Ga:Zn = 1:3:6)", "cell": {"name": "cell 7, site 73", "atoms_with_no_defect": "In7 Ga21 Zn42 O84", "side_Å": 12.59, "film's_density_g/cm³": 5.44}, "charge": "−1", "hydrogen_is": "H on metal", "metals_about_the_vacant_site_in_the_perfect_film": "Zn4", "atoms_within_4_Å_of_the_defect_or_described_below,_by_their_numbers_in_this_cell,_xyz_in_Å": "the vacant site: 0.35 -1.62 0.65; H 153: 0.00 0.00 0.00; Zn 64: -1.14 -1.36 0.21; Zn 56: 1.54 0.32 0.45; Zn 38: 0.68 -2.12 2.31; Zn 66: 0.78 -3.35 0.24; Ga 14: -1.04 0.73 -2.17; O 95: -2.30 -0.08 -1.09; O 138: 2.19 -0.60 2.12; O 125: -0.06 -0.78 -2.56; O 110: -2.07 -0.37 1.80; O 119: 2.65 -2.91 -0.18; O 86: 1.50 2.10 1.17; O 70: 2.48 0.11 -1.41; O 133: -0.14 2.27 -1.73; In 5: 0.04 3.06 0.18; Zn 36: 3.25 -2.18 1.50; O 113: -1.99 -3.32 -0.61; O 117: -0.25 -1.73 3.98; O 135: 2.34 -3.39 2.89; O 102: -1.60 2.76 1.44; Ga 19: -2.78 1.35 1.73; Ga 18: -1.99 -1.35 3.35; O 107: 0.63 -4.56 -1.38; Zn 46: 3.25 -1.73 -1.48; O 126: 0.93 -5.17 1.11; Zn 50: 1.64 -0.20 -3.24", "about_this_form": ["Its H is bonded as at charge +1, and metals nearby trap the two further electrons. Except in Ga-rich films with no In, such forms nearly always lie over their site's form at +1 in HSE06, even with the Fermi level at the conduction edge."], "atoms": [{"line": "O 1s of atom 95", "is": "the most changed O within 4 Å", "neighbours_(and_how_many_O_each_metal_has)": "Ga at 1.82 Å (4 O), Ga at 1.85 Å (4 O), Zn at 2.16 Å (3 O)", "from_the_defect_Å": 2.55, "in_the_perfect_film": "Ga at 1.84 Å (4 O), Ga at 1.86 Å (4 O), Zn at 1.99 Å (4 O)", "moved_from_there_Å": 0.1, "initial-state_shift_in_r²SCAN_eV": -0.01, "of_which_the_change_from_the_perfect_film_eV": -0.42, "shift_with_the_hole_eV": {"r²SCAN": 0.05, "LAK": 0.07, "HSE06": 0.08}}, {"line": "Zn 2p of atom 56", "is": "the nearest metal to an H on metal", "neighbours": "O at 1.93, 2.01 and 2.09 Å; H at 1.63 Å; nearest metal In at 3.14 Å", "from_the_defect_Å": 1.63, "in_the_perfect_film": "O at 1.92, 2.03, 2.04 and 2.07 Å; nearest metal Zn at 2.93 Å", "moved_from_there_Å": 0.28, "initial-state_shift_in_r²SCAN_eV": 0.26, "of_which_the_change_from_the_perfect_film_eV": -0.01, "shift_with_the_hole_eV": {"r²SCAN": -0.05, "LAK": -0.06, "HSE06": -0.1}}, {"line": "Zn 2p of atom 38", "is": "a metal with a share of the trapped electrons", "neighbours": "O at 1.95, 2.15 and 2.17 Å; nearest metal Zn at 2.40 Å", "from_the_defect_Å": 1.77, "in_the_perfect_film": "O at 1.90, 1.98, 2.03 and 2.04 Å; nearest metal Zn at 2.69 Å", "moved_from_there_Å": 0.34, "s_electrons_gained_in_r²SCAN": 0.09, "initial-state_shift_in_r²SCAN_eV": 0.86, "of_which_the_change_from_the_perfect_film_eV": 0.41, "shift_with_the_hole_eV": {"r²SCAN": 0.18, "LAK": 0.18, "HSE06": 0.12}}, {"line": "Zn 2p of atom 66", "is": "a metal with a share of the trapped electrons", "neighbours": "O at 1.96, 2.02 and 2.03 Å; nearest metal Zn at 2.40 Å", "from_the_defect_Å": 1.83, "in_the_perfect_film": "O at 1.92, 1.94, 1.97 and 1.99 Å; nearest metal Zn at 2.88 Å", "moved_from_there_Å": 0.41, "s_electrons_gained_in_r²SCAN": 0.07, "initial-state_shift_in_r²SCAN_eV": 0.39, "of_which_the_change_from_the_perfect_film_eV": 0.63, "shift_with_the_hole_eV": {"r²SCAN": -0.32, "LAK": -0.37, "HSE06": -0.42}}], "other_atoms_within_4_Å": {"columns": "the atom (and its neighbours), its distance from the defect in Å, its initial-state shift in r²SCAN, and the change in that from the perfect film, in eV", "rows": ["Zn 64 (3 O and 1 H, was 4 O) 1.58 0.80 0.48", "Ga 14 (4 O) 2.52 -0.38 -0.11", "O 138 (GaZn3) 2.56 0.30 0.03", "O 125 (GaZn2) 2.68 -0.46 -0.21", "O 110 (Ga2Zn) 2.77 0.35 -0.10", "O 119 (Zn3) 2.77 -0.66 -0.19", "O 86 (InZn2) 2.84 -0.64 -0.27", "O 70 (GaZn3) 2.86 0.17 -0.19", "O 133 (InGaZn) 2.86 0.02 -0.13", "In 5 (4 O) 3.06 0.21 -0.07", "Zn 36 (4 O) 3.07 0.08 -0.22", "O 113 (Ga2Zn) 3.15 -0.06 -0.34", "O 117 (GaZn3) 3.39 0.57 -0.16", "O 135 (GaZn3) 3.48 0.16 -0.27", "O 102 (InGa2) 3.50 0.30 -0.07", "Ga 19 (4 O) 3.54 0.07 -0.05", "Ga 18 (4 O) 3.58 0.27 -0.06", "O 107 (Ga2Zn2, was GaZn2) 3.59 0.21 0.15", "Zn 46 (4 O) 3.60 -0.07 -0.07", "O 126 (Ga2Zn) 3.63 -0.40 -0.30", "Zn 50 (5 O) 3.64 0.12 -0.07"]}, "initial-state_shifts_in_r²SCAN_of_the_cell's_83_O": {"mean_change_from_the_perfect_film_of_the_14_within_4_Å_eV": -0.18, "greatest_eV": {"here": 0.6, "at_the_same_sites_in_the_perfect_film": 0.74}, "number_over_+0.8_eV": {"here": 0, "at_the_same_sites_in_the_perfect_film": 0}}, "rough_addition_to_the_shifts_beside_the_defect_if_it_were_alone,_with_no_background_or_free_carriers,_as_a_point_charge_in_the_film's_calculated_static_permittivity_eV": -0.23, "mean_seconds_for_one_hole_on_16_vCPUs,_with_the_last_two_starting_from_r²SCAN's_orbitals": {"the start in PBEsol": 230, "r²SCAN": 332, "LAK": 381, "HSE06": 2308}, "run_times": ["r²SCAN ground state, with core levels and field gradients, in VASP, 2 runs (154 atoms): 504 to 626 s each on 16 vCPUs (AMD EPYC).", "single points with a core hole in r²SCAN, then LAK, then HSE06, in VASP, 4 runs (154 atoms): 2,800 to 3,981 s each on 16 vCPUs (AMD EPYC).", "LAK ground state, with core levels and field gradients, in VASP (154 atoms): 758 s on 16 vCPUs (AMD EPYC).", "HSE06 ground state, with core levels and field gradients, in VASP (154 atoms): 3,048 s on 16 vCPUs (Intel Xeon)."]}